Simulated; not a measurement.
{"formula": "Mg3ZnIn2", "space_group": "P4/mmm", "property": "surface energy and work function", "of": {"face": "(1 0 3)", "termination": "Mg, with In at 0.11 Å beneath it as cut"}, "method": {"name": "r²SCAN on a slab", "program": "dft", "known_error": "In our r²SCAN tests, work functions were 0.2 eV too low on average and up to 0.7 (37 faces of 16 crystals), and five elements' mean surface energies within 21% of measurement; compounds' are untested."}, "notes": ["The surface stress is rough: in our test on one face of a metal, it went from 0.8 to 1.9 N/m with the mesh and the thickness.", "The slab is bare and stoichiometric. A learned potential (PET-OMat) chose its cut and starting positions, from which r²SCAN relaxed it. A reconstruction may have been missed, and no other thickness was tried."], "values": {"surface_energy_J_per_m2": 0.57, "work_function_eV": 3.84, "tensile_surface_stress_averaged_over_directions_N_per_m": 1.4, "outer_atoms_move_out_from_slab_middle_A": {"Mg": -0.05}}, "structure": {"cell": {"a": 3.157, "c": 12.618}, "sites": [["Mg", "1a", 0, 0, 0], ["Mg", "2g", 0, 0, 0.3596], ["Zn", "1d", 0.5, 0.5, 0.5], ["In", "2h", 0.5, 0.5, 0.1778]], "relaxed_in": "r²SCAN", "starting_structure": "a calculated one from the Alexandria database", "slab": {"atoms": 30, "thickness_A": 12.6, "surface_cell": {"a": 3.16, "b": 15.78, "gamma": 90.0}}}, "ground_state": {"method": "r²SCAN", "program": "dft", "energy_above_hull_meV_per_atom": 37, "magnetic_order": "none"}, "notes_on_the_results": {"notes": ["The cut breaks 16.1 Mg–In (3.17 to 3.20 Å), 8.0 Mg–Zn (2.85 Å), 6.0 Mg–Mg (3.16 Å), 4.0 In–In (3.16 Å) and 2.0 Zn–Zn (3.16 Å) bonds per nm², for the two new faces together."]}, "run_times": {"this_property": ["The learned potential PET-OMat, first guess at the structure, which DFT may not use (6 atoms): 8 s on 4 vCPUs (AMD EPYC).", "The learned potential PET-OMat, screening and relaxations of candidate slabs, 3 runs (at most 112 atoms): from 26 s (1 face) to 5.2 min (14 faces) on 16 vCPUs (AMD EPYC), summing to 7.1 min.", "r²SCAN relaxation in a fixed cell, 4 runs (cell with vacuum): from 16 s (12 atoms, 72 k-points, 4 steps) to 90 s (60 atoms, 24 k-points, 7 steps) on 16 vCPUs, summing to 3.3 min.", "r²SCAN relaxation in a fixed cell, 2 runs (6 atoms, 144 k-points, cell with vacuum, 4 steps): 38 to 40 s each on 4 vCPUs (Intel Xeon).", "r²SCAN single point, 6 runs: from 10 s (12 atoms, 162 k-points, cell with vacuum) to 2.1 min (60 atoms, 54 k-points, cell with vacuum) on 16 vCPUs, summing to 3.9 min.", "r²SCAN single point, 5 runs (6 atoms): from 29 s (324 k-points, cell with vacuum) to 64 s (1,872 k-points) on 4 vCPUs (Intel Xeon), summing to 3.3 min.", "Together these used 4.1 vCPU-hours.", "These runs were for 6 cuts of its faces together."]}}